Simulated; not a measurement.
{"formula": "TiAu2", "space_group": "I4/mmm", "property": "cell", "units": {"volume": "Å³ per atom", "a": "Å", "c": "Å"}, "notes": ["A calculated cell leaves out zero-point and thermal expansion, unless its method names them.", "The starting structure is a calculated one from the Materials Project, with 3 atoms in the primitive cell.", "Each ground state has the lowest of a few collinear magnetic orders, which needn't be the real crystal's.", "A method without structure_from relaxed the crystal itself. Its time sums all of its runs on this crystal, with any search of magnetic orders. A method with structure_from starts from that ground state, whose runs its time leaves out, and so does one with relaxed_again_from, which then relaxes the crystal by its own method. Runs on elements and free atoms, which many crystals share, are mostly left out too. Machines differ, so like runs' times can differ severalfold. K-points are counted before symmetry."], "calculated": {"learned potentials": [{"method": "MACE-MPA-0 (a learned potential that was trained on PBE), at its own relaxed structure and not DFT's", "program": "UPET 0.3.1; MACE 0.3.16; ASE 3.30", "calculation": "a look by learned potentials", "values": {"volume": 17.22}, "vCPU_hours": 0.42, "longest_run": "The learned potentials MACE-MPA-0, PET-MAD, PET-OMat and PET-OMATPES, relaxation in each (2 atoms): 41 s on 4 vCPUs (AMD EPYC)", "time_is_shared_with": ["PET-OMATPES", "PET-OMat"]}, {"method": "PET-OMat (a learned potential that was trained on PBE), at its own relaxed structure and not DFT's", "program": "UPET 0.3.1; MACE 0.3.16; ASE 3.30", "calculation": "a look by learned potentials", "values": {"volume": 17.13}, "vCPU_hours": 0.42, "longest_run": "The learned potentials MACE-MPA-0, PET-MAD, PET-OMat and PET-OMATPES, relaxation in each (2 atoms): 41 s on 4 vCPUs (AMD EPYC)", "time_is_shared_with": ["PET-OMATPES", "MACE-MPA-0"]}, {"method": "PET-OMATPES (a learned potential that was trained on r²SCAN), at its own relaxed structure and not DFT's", "program": "UPET 0.3.1; MACE 0.3.16; ASE 3.30", "calculation": "a look by learned potentials", "values": {"volume": 16.89}, "vCPU_hours": 0.42, "longest_run": "The learned potentials MACE-MPA-0, PET-MAD, PET-OMat and PET-OMATPES, relaxation in each (2 atoms): 41 s on 4 vCPUs (AMD EPYC)", "time_is_shared_with": ["PET-OMat", "MACE-MPA-0"]}], "the local density approximation": [{"method": "LDA", "program": "our DFT code", "values": {"volume": 16.01, "a": 3.387, "c": 8.372}, "magnetic_order": "antiferromagnetic, undecided", "vCPU_hours": 0.16, "longest_run": "Our DFT code, LDA single point with band energies (6 atoms, 2,250 k-points, bands at 234 k-points, spin-polarised): 17 s on 16 vCPUs (Intel Xeon)"}], "GGAs": [{"method": "AM05", "program": "VASP 6.6.1", "values": {"volume": 16.36, "a": 3.408, "c": 8.453}, "magnetic_order": "none"}, {"method": "BLYP", "program": "our DFT code", "values": {"volume": 18.26, "a": 3.539, "c": 8.745}, "magnetic_order": "antiferromagnetic", "vCPU_hours": 0.22, "longest_run": "Our DFT code, BLYP single point with band energies (6 atoms, 2,000 k-points, bands at 205 k-points, spin-polarised): 23 s on 16 vCPUs (Intel Xeon)"}, {"method": "PBE", "program": "VASP 6.6.1", "values": {"volume": 17.22, "a": 3.463, "c": 8.615}, "magnetic_order": "antiferromagnetic"}, {"method": "PBE", "program": "our DFT code", "values": {"volume": 17.21, "a": 3.464, "c": 8.606}, "magnetic_order": "antiferromagnetic", "vCPU_hours": 0.15, "longest_run": "Our DFT code, PBE relaxation (3 atoms, 4,000 k-points, spin-polarised, 4 steps): 11 s on 16 vCPUs (Intel Xeon)"}, {"method": "PBEsol", "program": "our DFT code", "values": {"volume": 16.45, "a": 3.414, "c": 8.466}, "magnetic_order": "antiferromagnetic", "vCPU_hours": 0.29, "longest_run": "Our DFT code, PBEsol relaxation (6 atoms, 2,250 k-points, spin-polarised, 4 steps): 17 s on 16 vCPUs (AMD EPYC)"}, {"method": "PBEsol", "program": "VASP 6.6.1", "values": {"volume": 16.44, "a": 3.414, "c": 8.462}, "magnetic_order": "antiferromagnetic"}, {"method": "revPBE", "program": "our DFT code", "values": {"volume": 17.52, "a": 3.483, "c": 8.67}, "magnetic_order": "antiferromagnetic", "vCPU_hours": 0.14, "longest_run": "Our DFT code, revPBE relaxation (3 atoms, 4,000 k-points, spin-polarised, 3 steps): 11 s on 16 vCPUs (Intel Xeon)"}, {"method": "RPBE", "program": "our DFT code", "values": {"volume": 17.65, "a": 3.49, "c": 8.696}, "magnetic_order": "antiferromagnetic", "vCPU_hours": 0.15, "longest_run": "Our DFT code, RPBE relaxation (3 atoms, 4,000 k-points, spin-polarised, 4 steps): 13 s on 16 vCPUs (AMD EPYC)"}], "GGAs with dispersion forces": [{"method": "BEEF-vdW", "program": "VASP 6.6.1", "values": {"volume": 17.6, "a": 3.479, "c": 8.724}, "magnetic_order": "antiferromagnetic"}, {"method": "optB86b-vdW", "program": "VASP 6.6.1", "values": {"volume": 16.8, "a": 3.435, "c": 8.543}, "magnetic_order": "antiferromagnetic"}, {"method": "optB88-vdW", "program": "VASP 6.6.1", "values": {"volume": 17.18, "a": 3.462, "c": 8.602}, "magnetic_order": "antiferromagnetic"}, {"method": "PBE+D3", "program": "our DFT code", "values": {"volume": 16.53, "a": 3.414, "c": 8.508}, "magnetic_order": "antiferromagnetic", "vCPU_hours": 0.3}, {"method": "rev-vdW-DF2", "program": "VASP 6.6.1", "values": {"volume": 16.86, "a": 3.44, "c": 8.549}, "magnetic_order": "antiferromagnetic"}, {"method": "revPBE+D3", "program": "our DFT code", "values": {"volume": 16.21, "a": 3.388, "c": 8.474}, "magnetic_order": "antiferromagnetic", "vCPU_hours": 0.24, "longest_run": "Our DFT code, revPBE+D3 single point with band energies (6 atoms, 2,250 k-points, bands at 234 k-points, spin-polarised): 24 s on 16 vCPUs (AMD EPYC)"}, {"method": "rVV10", "program": "VASP 6.6.1", "values": {"volume": 17.65, "a": 3.485, "c": 8.719}, "magnetic_order": "antiferromagnetic"}, {"method": "vdW-DF-cx", "program": "VASP 6.6.1", "values": {"volume": 16.52, "a": 3.417, "c": 8.491}, "magnetic_order": "antiferromagnetic"}, {"method": "vdW-DF2", "program": "VASP 6.6.1", "values": {"volume": 18.97, "a": 3.573, "c": 8.918}, "magnetic_order": "antiferromagnetic"}, {"method": "vdW-DF3-opt2", "program": "VASP 6.6.1", "values": {"volume": 16.79, "a": 3.436, "c": 8.537}, "magnetic_order": "antiferromagnetic"}], "meta-GGAs": [{"method": "LAK", "program": "VASP 6.6.1", "values": {"volume": 17.82, "a": 3.484, "c": 8.81}, "magnetic_order": "antiferromagnetic"}, {"method": "MS2", "program": "VASP 6.6.1", "notes": ["In our tests on magnetic metals, MS2's runs in VASP on one structure settled in states up to 0.17 eV per atom apart."], "values": {"volume": 16.5, "a": 3.41, "c": 8.514}, "magnetic_order": "antiferromagnetic"}, {"method": "OFR2", "program": "VASP 6.6.1", "values": {"volume": 16.57, "a": 3.419, "c": 8.502}, "magnetic_order": "antiferromagnetic"}, {"method": "r²SCAN", "program": "our DFT code", "values": {"volume": 16.87, "a": 3.434, "c": 8.586}, "magnetic_order": "antiferromagnetic", "vCPU_hours": 0.3, "longest_run": "Our DFT code, r²SCAN relaxation (3 atoms, 4,000 k-points, spin-polarised, 6 steps): 19 s on 16 vCPUs (Intel Xeon)"}, {"method": "r²SCAN", "program": "VASP 6.6.1", "values": {"volume": 16.89, "a": 3.435, "c": 8.588}, "magnetic_order": "antiferromagnetic"}, {"method": "r²SCAN", "program": "ABINIT 10.8.3", "values": {"volume": 16.98, "a": 3.441, "c": 8.604}, "magnetic_order": "antiferromagnetic"}, {"method": "r²SCAN+D3", "program": "our DFT code", "values": {"volume": 16.57, "a": 3.411, "c": 8.542}, "magnetic_order": "antiferromagnetic", "vCPU_hours": 0.35, "longest_run": "Our DFT code, r²SCAN+D3 single point (6 atoms, 300 k-points, spin-polarised, light settings): 21 s on 4 vCPUs (AMD EPYC)"}, {"method": "r²SCAN+D4", "program": "our DFT code", "values": {"volume": 16.72, "a": 3.423, "c": 8.563}, "magnetic_order": "antiferromagnetic", "vCPU_hours": 0.38, "longest_run": "Our DFT code, r²SCAN+D4 single point (6 atoms, 300 k-points, spin-polarised, light settings): 25 s on 4 vCPUs (AMD EPYC)"}, {"method": "r²SCAN+rVV10", "program": "our DFT code", "values": {"volume": 16.65, "a": 3.418, "c": 8.551}, "magnetic_order": "antiferromagnetic", "vCPU_hours": 0.42, "longest_run": "Our DFT code, r²SCAN+rVV10 single point (6 atoms, 300 k-points, spin-polarised, light settings): 26 s on 4 vCPUs (AMD EPYC)"}, {"method": "SCAN", "program": "VASP 6.6.1", "values": {"volume": 16.42, "a": 3.417, "c": 8.437}, "magnetic_order": "antiferromagnetic"}], "hybrid functionals": [{"method": "B3LYP", "program": "our DFT code", "values": {"volume": 17.94, "a": 3.507, "c": 8.754}, "magnetic_order": "antiferromagnetic", "vCPU_hours": 12, "longest_run": "Our DFT code, B3LYP relaxation (3 atoms, 576 k-points, spin-polarised, 7 steps): 16 min on 16 vCPUs (Intel Xeon)"}, {"method": "HSE06", "program": "our DFT code", "values": {"volume": 16.95, "a": 3.427, "c": 8.662}, "magnetic_order": "antiferromagnetic, undecided", "vCPU_hours": 9.2, "longest_run": "Our DFT code, HSE06 relaxation (6 atoms, 288 k-points, spin-polarised, 4 steps): 12 min on 16 vCPUs (AMD EPYC)"}, {"method": "HSE06", "program": "VASP 6.6.1", "values": {"volume": 17.12, "a": 3.439, "c": 8.684}, "magnetic_order": "ferrimagnetic, undecided", "notes_on_the_results": {"notes": ["Its ground state is ferrimagnetic by opposed spins, unequal in size or number, on sites that are all alike in the starting structure."]}}, {"method": "HSE06+D3", "program": "our DFT code", "values": {"volume": 16.05, "a": 3.361, "c": 8.525}, "magnetic_order": "antiferromagnetic", "vCPU_hours": 6.9, "longest_run": "Our DFT code, HSE06+D3 relaxation (3 atoms, 576 k-points, spin-polarised, 5 steps): 11 min on 16 vCPUs (AMD EPYC)"}, {"method": "HSEsol", "program": "our DFT code", "values": {"volume": 16.41, "a": 3.393, "c": 8.553}, "magnetic_order": "antiferromagnetic, undecided", "vCPU_hours": 4.7, "longest_run": "Our DFT code, HSEsol relaxation (6 atoms, 288 k-points, spin-polarised, 5 steps): 6.9 min on 16 vCPUs (AMD EPYC)"}, {"method": "PBE0", "program": "our DFT code", "values": {"volume": 16.93, "a": 3.424, "c": 8.662}, "magnetic_order": "antiferromagnetic", "vCPU_hours": 7.6, "longest_run": "Our DFT code, PBE0 relaxation (6 atoms, 288 k-points, spin-polarised, 4 steps): 11 min on 16 vCPUs (Intel Xeon)"}, {"method": "r²SCAN0", "program": "our DFT code", "values": {"volume": 17.04, "a": 3.44, "c": 8.64}, "magnetic_order": "antiferromagnetic", "vCPU_hours": 13, "longest_run": "Our DFT code, r²SCAN0 relaxation (6 atoms, 288 k-points, spin-polarised, 5 steps): 27 min on 16 vCPUs (Intel Xeon)"}, {"method": "r²SCANh", "program": "our DFT code", "values": {"volume": 16.82, "a": 3.426, "c": 8.596}, "magnetic_order": "antiferromagnetic, undecided", "vCPU_hours": 6.0, "longest_run": "Our DFT code, r²SCANh relaxation (6 atoms, 288 k-points, spin-polarised, 4 steps): 4.4 min on 16 vCPUs (AMD EPYC)"}]}, "without_a_value": [{"methods": ["revTPSS in VASP", "r²SCAN-L in VASP"], "why": "It gave no result. The electrons settled in another state when the bands were calculated."}]}